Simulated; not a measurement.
{"series": "Ru(dmbd)(CO)3* → Ru(CH3C(CH2)C(CH2)CH2)(CO)3* + H* (dmbd is 2,3-dimethylbutadiene, C6H10) on RuAl(100)", "what_changes": "the layer that covers the face", "about": "These values are gathered from the members' own records, and the series may have further members that aren't given here. A pair of members is compared in the methods that have both. The methods disagree on it if two put it in opposite orders, each by more than any stated margin, and it's otherwise too close to tell if one is within that margin. Signs are counted likewise. A percentage is null where the mean size is within the margin. Agreement between methods doesn't show that they're right.", "quantities": [{"quantity": "the top above the free molecule, in eV", "methods_and_checks": ["Plane-wave PAW DFT. rev-vdW-DF2 made the structures and vibrations, from starts that learned potentials proposed, and r²SCAN+rVV10, optB88-vdW and RPBE are single points on those structures. optB88-vdW is close kin to rev-vdW-DF2, so their agreement shows little. RPBE has no dispersion, so it binds large fragments too weakly, to the slab and to each other. A star marks what is adsorbed. Energies are electronic, with no zero-point energy unless they say so. PET-MAD ran with D3 dispersion. A covered cell keeps its whole layer, and no barrier to getting through that is counted. Against 15 barriers of small molecules on Ru, Rh, Ir and NiAl, derived from measurements (three are those of functionals that match molecular beams, one of them RPBE), the mean absolute error was 0.41 eV (46% of the mean size) in rev-vdW-DF2, 0.50 (55%) in r²SCAN+rVV10, 0.35 (39%) in optB88-vdW and 0.16 (18%) in RPBE. On average rev-vdW-DF2 put the 7 from the gas 0.56 eV (77%) too low, the 5 splittings on the surface 0.29 eV (31%) too low and the 3 recombinations 0.28 eV (22%) too high. In rev-vdW-DF2, 29 differences between them of over 0.2 eV (0.87 on average) were 58% off, and 86% had the right sign. So rev-vdW-DF2 missed our pass mark (0.2 eV and 25%, with differences under 50% off and 85% right in sign). RPBE met it. Trends between faces are barely tested. No measured case had a halogen, a precursor or a large ligand, or was on Mo or a silicide. That check is of clean faces. Among spectators only two values were checked, water's binding among O on Ru and CO's barrier to burning among O on Rh (with 0.44 of a layer, against the measured 0.5), and the mean absolute error was 0.18 eV (20% of the mean size) in rev-vdW-DF2, 0.33 (37%) in r²SCAN+rVV10, 0.18 (21%) in optB88-vdW and 0.27 (30%) in RPBE. These are too few for a pass."], "members": [{"member": "none", "rev-vdW-DF2": -0.51, "r²SCAN+rVV10": -0.47, "optB88-vdW": -0.64, "RPBE": 1.25}, {"member": "dmbd*, 2 in the cell, or 1.2 a nm² (dmbd is 2,3-dimethylbutadiene, C6H10)", "note": "Its own record lists doubts.", "rev-vdW-DF2": 0.28, "r²SCAN+rVV10": 0.38, "optB88-vdW": -0.04, "RPBE": 2.2}, {"member": "CH3CH(CH2)CH3*, 3 in the cell, or 1.9 a nm² (CH3CH(CH2)CH3 is isobutyl, C4H9)", "note": "Its own record lists doubts.", "rev-vdW-DF2": -0.19, "r²SCAN+rVV10": -0.21, "optB88-vdW": -0.32, "RPBE": 2.34}, {"member": "C2H5*, 7 in the cell, or 4.3 a nm²", "rev-vdW-DF2": 1.25, "r²SCAN+rVV10": 1.23, "optB88-vdW": 0.9, "RPBE": 4.18}, {"member": "CH3*, 10 in the cell, or 6.2 a nm²", "note": "Its own record lists doubts.", "rev-vdW-DF2": 1.42, "r²SCAN+rVV10": 1.16, "optB88-vdW": 1.26, "RPBE": 4.83}, {"member": "Al*, 24 in the cell, or 14.9 a nm²", "note": "Its own record lists doubts.", "rev-vdW-DF2": -0.66, "r²SCAN+rVV10": -1.02, "optB88-vdW": -0.89, "RPBE": 2.19}, {"member": "H*, 26 in the cell, or 16.1 a nm²", "note": "Its own record lists doubts.", "rev-vdW-DF2": -1.57, "r²SCAN+rVV10": -1.71, "optB88-vdW": -1.7, "RPBE": 0.66}, {"member": "Ru*, 36 in the cell, or 22.3 a nm²", "note": "Its own record lists doubts.", "rev-vdW-DF2": -5.16, "r²SCAN+rVV10": -5.18, "optB88-vdW": -4.91, "RPBE": -2.41}], "agreement": {"margin": 0.05, "all methods but RPBE": {"on_each_member's_sign": {"agree": 7, "disagree": 0, "too_close_to_tell": 1}, "on_each_pair's_order": {"agree": 27, "disagree": 1}}, "all methods": {"on_each_member's_sign": {"agree": 3, "disagree": 4, "too_close_to_tell": 1}, "on_each_pair's_order": {"agree": 24, "disagree": 3, "too_close_to_tell": 1}}, "r²SCAN+rVV10 against rev-vdW-DF2": {"on_each_member's_sign": {"agree": 8, "disagree": 0}, "on_each_pair's_order": {"agree": 27, "disagree": 1}, "mean_difference": -0.085, "mean_absolute_difference_as_percent_of_the_mean_size": 8.7, "mean_absolute_difference_in_changes_between_members_as_percent_of_their_mean_size": 8.0}, "optB88-vdW against rev-vdW-DF2": {"on_each_member's_sign": {"agree": 7, "disagree": 0, "too_close_to_tell": 1}, "on_each_pair's_order": {"agree": 28, "disagree": 0}, "mean_difference": -0.15, "mean_absolute_difference_as_percent_of_the_mean_size": 15.4, "mean_absolute_difference_in_changes_between_members_as_percent_of_their_mean_size": 8.7}, "RPBE against rev-vdW-DF2": {"on_each_member's_sign": {"agree": 4, "disagree": 4}, "on_each_pair's_order": {"agree": 25, "disagree": 2, "too_close_to_tell": 1}, "mean_difference": 2.55, "mean_absolute_difference_as_percent_of_the_mean_size": 184.6, "mean_absolute_difference_in_changes_between_members_as_percent_of_their_mean_size": 29.5}}}]}